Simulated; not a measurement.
{"formula": "BN", "space_group": "P6_3/mmc", "property": "a dopant's or impurity's charge states, levels and formation energy", "of": {"defect": "Ba on B's site"}, "series": ["Guests on B's site in BN (P6_3/mmc)", "Ba on B's site in different crystals"], "results": {"r²SCAN+rVV10": {"method": {"name": "r²SCAN+rVV10 supercell at one k-point, searched from several starting structures in PBEsol, corrected for its size, and set against HSE06's band edges, with the energies of the states that are stable or nearly so from a larger supercell of 200 atoms", "program": "VASP 6.6.1 for the supercells and the alignment of the band edges, and our DFT code for the host's permittivities, gap in HSE06 and competing phases, with our own scripts for the search, the relaxations and the size correction", "known_error": "As it's run here, 23 levels of single acceptors were 0.20 eV from measured ones on average, or 48% of their mean depth, and mostly too deep. It gave no value for 1 more, which may be the harder ones. The tests of the method as it's run here weren't blind: the calculation, and our rules for which values count, were refined after results on those cases had been seen, though nothing was fitted to them. With earlier builds and no larger supercell, a blind test missed our pass mark on 15 acceptors, whose depths were 0.20 eV from measured ones on average (75% of the mean depth), and mostly too large. Localised holes have come out as much as 0.8 eV too deep, which for Zn in Ga₂O₃ was 108% of the measured depth. Formation energies were checked only for 8 interstitial 3d metals in Si, and were 0.43 eV (16%) from measured ones on average, and mostly too low.", "formation_energies": "They are VASP's, all raised by 0.01 eV, which is our DFT code's difference from it on single points at a charge of −1, each with its own elements. That is because VASP's PAW files here are lighter."}, "values": {"host_band_gap_in_HSE06_eV": 5.51, "stable_charges": [1, 0, -1], "transition_levels": [{"charges": "+1/0", "above_valence_band_eV": null, "below_conduction_band_eV": null}, {"charges": "0/-1", "rests_on": "the carrier's orbital in the distorted cell without it, which avoids self-interaction", "above_valence_band_eV": 2.71, "below_conduction_band_eV": 2.8, "kind": "hole localised at the defect"}], "formation_energy_with_fermi_level_at_valence_band_top_eV": {"+1": null, "0": 5.93, "-1": 8.64, "-2": 14.85}, "formation_energy_with_fermi_level_in_mid_gap_eV": 5.88, "growth_for_these_energies": {"favours_the_defect": "most", "chemical_potentials_from_elements_at_0_K_eV": {"Ba": -1.22, "B": -1.77}, "in_equilibrium_with": ["N₂ gas at 1000 K and 1 bar", "solid Ba₃B₂N₄ from the Materials Project"]}, "unpaired_electrons": {"+1": 2, "0": 1, "-1": 0}, "capture_of_a_carrier": {"charge_before": 0, "captures": "electron", "zero_phonon_line_eV": 2.8, "relaxation_energy_eV": 0.68, "mean_phonon_energy_meV": 105, "huang_rhys_factor": null, "classical_barrier_to_nonradiative_capture_eV": 1.66, "emission_peak_if_radiative_eV": 2.12, "emission_width_at_300_K_eV": 0.64}}, "bader_charges": {"method": "Bader's partition of r²SCAN+rVV10's density in our DFT code, on VASP's structures and spins, in units of e. They are usually much smaller than formal charges.", "by_the_cell's_charge": {"+1": {"guest": 1.5, "atom_that_it_replaces": 2.31, "nearest_neighbours": [{"element": "B", "count": 6, "mean_charge": 2.29, "in_the_perfect_crystal": 2.31}, {"element": "N", "count": 4, "mean_charge": -1.94, "in_the_perfect_crystal": -2.31}]}, "−1": {"guest": 1.41, "atom_that_it_replaces": 2.31, "nearest_neighbours": [{"element": "B", "count": 3, "mean_charge": 2.28, "in_the_perfect_crystal": 2.31}, {"element": "N", "count": 4, "mean_charge": -2.24, "in_the_perfect_crystal": -2.31}]}}}, "second_code": {"method": "Our DFT code repeated the stable states in r²SCAN+rVV10 as single points on VASP's structures and spins, with its own PAW files and its own energies of the elements. It then searched each for a lower electronic state, with the spin free and the atoms held. The structures, the band edges, any change in a larger supercell and any hydrogen-like estimate are taken from the first calculation, so those aren't checked. For a localised carrier only the closed shell at its structure was repeated, since its energy is taken from that.", "levels_above_valence_band": {"(0/−1)": {"VASP_eV": 2.71, "dft_eV": 2.69, "difference_as_percent_of_the_gap": -0.5}}, "formation_energy_from_the_elements_in_mid_gap": {"VASP_eV": 6.43, "dft_eV": 6.44, "difference_as_percent": 0.1}, "search_by_charge": {"+1": "It found no state more than 0.05 eV lower.", "−1": "It found no state more than 0.05 eV lower."}}}, "HSE06": {"method": {"name": "HSE06 supercell at one k-point, with the atoms relaxed from where r²SCAN+rVV10 left them after a search in PBEsol, and corrected for its size, with r²SCAN+rVV10's changes of energy in a larger supercell of 200 atoms", "program": "Our DFT code, after the semilocal runs in VASP 6.6.1, with our own scripts for the search, the relaxations and the size correction", "known_error": "As it's run here, 22 levels of single acceptors were 0.12 eV from measured ones on average, or 29% of their mean depth. It gave no value for 2 more, which may be the harder ones. The tests of the method as it's run here weren't blind: the calculation, and our rules for which values count, were refined after results on those cases had been seen, though nothing was fitted to them. It usually binds a localised hole less deeply than the study in r²SCAN does."}, "values": {"host_band_gap_eV": 5.51, "stable_charges": null, "transition_levels": [{"charges": "+1/0", "above_valence_band_eV": null, "below_conduction_band_eV": null}, {"charges": "0/-1", "above_valence_band_eV": 2.1, "below_conduction_band_eV": 3.42}], "capture_of_a_carrier": {"charge_before": 0, "captures": "electron", "zero_phonon_line_eV": 3.42, "relaxation_energy_eV": 0.63, "mean_phonon_energy_meV": 111, "huang_rhys_factor": null, "classical_barrier_to_nonradiative_capture_eV": 3.08, "emission_peak_if_radiative_eV": 2.79, "emission_width_at_300_K_eV": 0.63}}}, "DD-RSH-CAM": {"method": {"name": "DD-RSH-CAM supercell at one k-point, with the atoms relaxed from where r²SCAN+rVV10 left them after a search in PBEsol, and corrected for its size, with r²SCAN+rVV10's changes of energy in a larger supercell of 200 atoms", "program": "Our DFT code, after the semilocal runs in VASP 6.6.1, with our own scripts for the search, the relaxations and the size correction", "known_error": "As it's run here, 20 levels of single acceptors were 0.53 eV from measured ones on average, or 122% of their mean depth, and mostly too deep. We count that as a miss. It gave no value for 4 more, which may be the harder ones. The tests of the method as it's run here weren't blind: the calculation, and our rules for which values count, were refined after results on those cases had been seen, though nothing was fitted to them. Localised holes have come out over 1 eV too deep, which for Li in MgO is over 150% of the measured depth."}, "values": {"host_band_gap_eV": 6.73, "stable_charges": null, "transition_levels": [{"charges": "+2/+1", "above_valence_band_eV": null, "below_conduction_band_eV": null}, {"charges": "+1/0", "above_valence_band_eV": null, "below_conduction_band_eV": null}, {"charges": "0/-1", "above_valence_band_eV": 2.76, "below_conduction_band_eV": 3.97}], "capture_of_a_carrier": {"charge_before": 0, "captures": "electron", "zero_phonon_line_eV": 3.97, "relaxation_energy_eV": 0.83, "mean_phonon_energy_meV": 122, "huang_rhys_factor": null, "classical_barrier_to_nonradiative_capture_eV": 2.96, "emission_peak_if_radiative_eV": 3.14, "emission_width_at_300_K_eV": 0.76}}}}, "agreement": "This defect has no settled list of stable charges in HSE06 or DD-RSH-CAM, so the functionals aren't compared on those, or on whether it has donor or acceptor levels. The one level that can be compared is (0/−1): r²SCAN+rVV10, HSE06 and DD-RSH-CAM put it 49%, 38% and 41% of the way up their gaps, and differ by 11% of the gap. Levels that aren't settled in r²SCAN+rVV10, HSE06 and DD-RSH-CAM are left out of this comparison, and may differ more. These results aren't independent: the hybrids start from r²SCAN+rVV10's structures and spins, or from each other's, and try no other charge, and r²SCAN+rVV10 takes HSE06's band edges.", "formation_energy_from_the_elements_in_mid_gap": {"about": "The guest comes from its element at 0 K, and any atom that it replaces returns to its own, so no compound limits their chemical potentials. The Fermi level is in the middle of HSE06's gap, and each method has its own lowest charge there. The elements have r²SCAN's structures and magnetic orders in each method, but for weak moments and moves worth under 0.05 eV, and any change that r²SCAN found in a larger supercell is added in each. Unless it's noted otherwise, the r²SCAN and rev-vdW-DF2 values are VASP's, shifted by our DFT code's difference from it on single points in r²SCAN. The HSE06 value comes from the same code and supercells as its levels, with no dispersion forces. The rev-vdW-DF2 value comes from single points in VASP on r²SCAN's structures and spins, at each charge within 0.5 eV of the lowest in r²SCAN. HSE06's and rev-vdW-DF2's formation energies haven't been checked against measurements.", "r²SCAN+rVV10": {"program": "VASP, shifted towards our DFT code", "charge": -1, "energy_eV": 6.44}, "HSE06": {"no_value": "It isn't settled in this method."}, "rev-vdW-DF2": {"program": "VASP, shifted towards our DFT code", "charge": -1, "energy_eV": 6.12}, "agreement": {"on_the_sign": "they agree", "spread_eV": 0.32, "spread_as_percent_of_the_mean_size": 5}}, "explaining_quantities": {"about": "These are for the first supercell, and the charges that came out stable, except those whose energy is only an estimate. Each functional relaxes from the last one's structure, and stops once it's predicted to gain under 8 meV more (16 in r²SCAN, after its first step), so distances may be a few hundredths of an Å off its own minimum, or still the last one's. One k-point can split bonds that should be equal, by as much as 6% for a soft centre in a narrow gap, and so a splitting of that size doesn't show a real distortion. A guest's move off its site may be false too. Orbitals are Kohn–Sham ones at the supercell's one k-point, which misses the band edges, and count from that functional's own valence-band top with no correction for the cell's charge, so they aren't transition levels. The nearest atoms needn't all be bonded.", "host_band_edges_on_r²SCAN+rVV10's_structure_with_the_mean_potentials_aligned": {"r²SCAN+rVV10": {"valence_band_top_eV": 0.0, "conduction_band_bottom_eV": 4.76}, "HSE06": {"valence_band_top_eV": -0.55, "conduction_band_bottom_eV": 4.96}}, "host_static_permittivity_in_r²SCAN_principal_values": [3.2, 6.3, 6.3], "r²SCAN+rVV10": {"moments_and_shares": "within VASP's atomic spheres", "nearest_atoms_of_the_replaced_atom_Å": {"N": [1.44, 1.44, 1.44]}, "by_charge": {"+1": {"is_settled": false, "nearest_atoms_Å": {"N": [2.55, 2.57, 2.59, 2.65], "B": [2.85, 2.86, 2.92, 3.06, 3.07, 3.1, 3.13, 3.14]}, "guest_off_its_site_Å": 1.39, "largest_move_of_a_host_atom_Å": 0.77, "the_cell's_moment_μB": 2, "moment_on_the_guest_μB": 0.0, "highest_filled_orbital": {"eV": 0.04, "percent_on_the_guest": 4}, "lowest_empty_orbital": {"eV": 1.27, "percent_on_the_guest": 2}}, "0": {"nearest_atoms_Å": {"N": [2.56, 2.56, 2.68, 2.71, 3.05, 3.07, 3.08], "B": [2.73, 2.81, 2.81, 3.07, 3.07]}, "guest_off_its_site_Å": 1.44, "largest_move_of_a_host_atom_Å": 1.27, "percent_of_the_trapped_carrier_on_the_guest": 2}, "-1": {"nearest_atoms_Å": {"N": [2.39, 2.39, 2.66, 2.79], "B": [2.84, 2.85, 2.88, 2.96, 2.98]}, "guest_off_its_site_Å": 1.17, "largest_move_of_a_host_atom_Å": 1.25, "the_cell's_moment_μB": 0, "highest_filled_orbital": {"eV": 1.36, "percent_on_the_guest": 3}, "lowest_empty_orbital": {"eV": 4.75, "percent_on_the_guest": 6}}}}, "HSE06": {"moments_and_shares": "Hirshfeld's and Voronoi's, in our DFT code", "nearest_atoms_of_the_replaced_atom_Å": {"N": [1.44, 1.44, 1.44]}, "by_charge": {"+1": {"is_settled": false, "nearest_atoms_Å": {"N": [2.53, 2.54, 2.56, 2.62], "B": [2.82, 2.83, 2.9, 3.04, 3.05, 3.08, 3.12, 3.13]}, "guest_off_its_site_Å": 1.38, "largest_move_of_a_host_atom_Å": 0.73, "the_cell's_moment_μB": 2, "moment_on_the_guest_μB": 0.03, "highest_filled_orbital": {"eV": 0.05, "percent_on_the_guest": 5}, "lowest_empty_orbital": {"eV": 2.09, "percent_on_the_guest": 2}}, "0": {"is_settled": false, "nearest_atoms_Å": {"N": [2.52, 2.52, 2.63, 2.7, 3.05, 3.06], "B": [2.72, 2.79, 2.79, 3.04, 3.05, 3.06]}, "guest_off_its_site_Å": 1.4, "largest_move_of_a_host_atom_Å": 1.26, "the_cell's_moment_μB": 1, "moment_on_the_guest_μB": 0.02, "highest_filled_orbital": {"eV": 0.63, "percent_on_the_guest": 2}, "lowest_empty_orbital": {"eV": 2.28, "percent_on_the_guest": 2}}, "-1": {"is_settled": false, "nearest_atoms_Å": {"N": [2.38, 2.39, 2.62, 2.74], "B": [2.82, 2.82, 2.83, 2.95]}, "guest_off_its_site_Å": 1.16, "largest_move_of_a_host_atom_Å": 1.23, "the_cell's_moment_μB": 0, "highest_filled_orbital": {"eV": 1.21, "percent_on_the_guest": 3}, "lowest_empty_orbital": {"eV": 5.49, "percent_on_the_guest": 6}}}}, "DD-RSH-CAM": {"moments_and_shares": "Hirshfeld's and Voronoi's, in our DFT code", "nearest_atoms_of_the_replaced_atom_Å": {"N": [1.44, 1.44, 1.44]}, "by_charge": {"+2": {"is_settled": false, "nearest_atoms_Å": {"N": [2.54, 2.6, 2.6, 2.61], "B": [2.79, 2.8, 2.85, 3.07, 3.08, 3.12, 3.13, 3.15]}, "guest_off_its_site_Å": 1.38, "largest_move_of_a_host_atom_Å": 0.68, "the_cell's_moment_μB": 1, "moment_on_the_guest_μB": 0.04, "highest_filled_orbital": {"eV": -0.13, "percent_on_the_guest": 0}, "lowest_empty_orbital": {"eV": 2.86, "percent_on_the_guest": 5}}, "+1": {"is_settled": false, "nearest_atoms_Å": {"N": [2.43, 2.56, 2.58, 2.59], "B": [2.81, 2.81, 2.89, 3.02, 3.03]}, "guest_off_its_site_Å": 1.36, "largest_move_of_a_host_atom_Å": 0.7, "the_cell's_moment_μB": 2, "moment_on_the_guest_μB": 0.04, "highest_filled_orbital": {"eV": 0.19, "percent_on_the_guest": 2}, "lowest_empty_orbital": {"eV": 3.57, "percent_on_the_guest": 3}}, "0": {"is_settled": false, "nearest_atoms_Å": {"N": [2.43, 2.58, 2.61, 2.67, 3.03], "B": [2.72, 2.79, 2.83, 2.99]}, "guest_off_its_site_Å": 1.35, "largest_move_of_a_host_atom_Å": 1.23, "the_cell's_moment_μB": 1, "moment_on_the_guest_μB": 0.02, "highest_filled_orbital": {"eV": 0.62, "percent_on_the_guest": 1}, "lowest_empty_orbital": {"eV": 3.96, "percent_on_the_guest": 4}}, "-1": {"is_settled": false, "nearest_atoms_Å": {"N": [2.37, 2.38, 2.61, 2.72], "B": [2.82, 2.83, 2.84, 2.96, 2.96]}, "guest_off_its_site_Å": 1.15, "largest_move_of_a_host_atom_Å": 1.22, "the_cell's_moment_μB": 0, "highest_filled_orbital": {"eV": 1.03, "percent_on_the_guest": 2}, "lowest_empty_orbital": {"eV": 6.71, "percent_on_the_guest": 7}}}}}, "structure": {"host": {"relaxed_in": "r²SCAN+rVV10", "relaxed_by": "our DFT code", "cell": {"a": 2.501, "c": 6.529}, "sites": [["B", "2c", "1/3", "2/3", 0.25], ["N", "2d", "1/3", "2/3", 0.75]], "starting_structure": "a measured one from the Crystallography Open Database"}, "defect_in_r²SCAN+rVV10": {"supercell_vectors_Å": [[3.751, -6.497, 6.529], [-7.502, 0.0, 6.529], [-5.001, -8.662, 0.0]], "the_16_nearest_atoms_from_the_guest_by_charge_Å": {"+1, not settled": [["N", -0.03, 1.68, -1.93], ["N", -1.42, -0.69, -2.02], ["N", 1.41, -0.72, -2.05], ["N", -0.02, 0.1, 2.65], ["B", 1.25, -0.64, 2.48], ["B", -1.29, -0.63, 2.47], ["B", -0.02, 1.56, 2.46], ["B", 1.26, -2.11, -1.82], ["B", -1.29, -2.09, -1.84], ["B", 2.53, 0.1, -1.78], ["B", -2.57, 0.11, -1.79], ["B", 1.24, 2.28, -1.77], ["B", -1.29, 2.29, -1.72], ["N", 1.23, -2.06, 2.19], ["N", -0.02, -2.79, -1.72], ["N", -1.27, -2.06, 2.22]], "0": [["N", -1.97, -0.35, -1.61], ["N", -0.66, 1.91, -1.58], ["N", 0.89, -0.49, -2.48], ["N", -0.63, 0.38, 2.61], ["B", 0.64, -0.36, 2.63], ["B", 0.73, -1.85, -1.99], ["B", 1.98, 0.32, -1.97], ["N", 0.63, -1.79, 2.39], ["B", -1.87, -1.76, -1.68], ["B", -1.89, -0.34, 2.39], ["N", 1.88, 0.37, 2.4], ["N", -0.58, -2.49, -1.72], ["B", 0.61, 2.53, -1.65], ["B", -0.63, 1.84, 2.41], ["N", 1.88, 1.78, -1.71], ["N", -1.87, -1.78, 2.25]], "-1": [["N", -1.71, -0.54, -1.58], ["N", -0.36, 1.8, -1.54], ["N", 1.17, -0.65, -2.3], ["N", -0.36, 0.23, 2.75], ["B", 0.98, -1.99, -1.78], ["B", 2.23, 0.19, -1.76], ["B", 0.91, -0.5, 2.69], ["B", -1.65, -1.92, -1.53], ["B", 0.86, 2.43, -1.5], ["B", -1.62, -0.49, 2.55], ["N", -0.33, -2.64, -1.54], ["B", -0.36, 1.69, 2.56], ["N", 2.14, 1.65, -1.52], ["B", -2.87, 0.2, -1.34], ["B", -1.59, 2.42, -1.31], ["N", 0.89, -1.93, 2.46]]}}}, "notes": {"on all the methods": ["Charges from +3 to −3 were calculated, in a supercell of 96 atoms whose images lie 9.9 Å apart. There, at one mean-value k-point, away from Γ, VASP relaxed 55 defect structures with PBEsol, and then, with r²SCAN+rVV10, the best at each charge that the defect held. A relaxation stops, often at its first step in the second functional, once it is predicted to gain under 4 meV more in the first or 8 meV in the second (16 after its first step), and that gain is counted. One that runs out of steps may have up to 50 meV left. The size correction (after Kumagai and Oba) uses a static permittivity of 3.2 to 6.3 by axis. Of the structures in PBEsol, 28 began from random distortions, at charges of +1, 0 and −1. Where PBEsol left other forms near the best there, the lowest few were relaxed in r²SCAN+rVV10 too. That stage, with its finds carried to nearby charges, lowered the first supercell's own state by 0.06 eV at 0 and 0.13 eV at −1. Its best at −3 was so far from stable in PBEsol that it was taken no further.", "Each layer's mean position in its plane was held, since in a supercell one defect can make whole layers slide, as it couldn't in a large crystal.", "Only the nearest neighbours are listed, so longer bonds may be left out.", "Every value leaves out spin–orbit coupling, which in r²SCAN+rVV10 hardly changes the host's gap.", "The host was relaxed with its symmetry kept. On a coarser k-mesh that both codes took, VASP's gap with the supercell's PAW files differs from our DFT code's in HSE06 by −0.008 eV (−0.1%), and in DD-RSH-CAM by −0.008 eV (−0.1%).", "DD-RSH-CAM's share of exact exchange comes from the electronic permittivity in r²SCAN, and wasn't made self-consistent. Fitted to the screening in the random-phase approximation on r²SCAN's bands, its inverse range is 1.42 Å⁻¹.", "The search can still miss a lower structure. In 91 settled defects of a random sample, twelve further random starting structures at each charge that they held lowered the least energy at some Fermi level by over 0.1 eV in 11, in r²SCAN's first supercell. The median of those falls was 0.4 eV (17% of the gap), and the largest 1.9 eV. Counting unstable charges too, 27 of 424 states fell by over 0.1 eV. This record's values include no such further random structures.", "At a charge of 0 and −1, the stage with random starts replaced the search's earlier state, for a gain of under 0.5 eV. That earlier state didn't go on to any larger supercell or hybrid, where it could be the lower. ", "To scale any error here, 0.1 eV is 1.8% of this crystal's gap in HSE06. The tests and other runs of ours that the methods' notes cite mostly used earlier builds of the programs."], "on r²SCAN+rVV10": ["Aligned by the mean electrostatic potential, HSE06's valence-band top lies 0.55 eV below r²SCAN+rVV10's, and its conduction-band bottom 0.21 eV above r²SCAN+rVV10's, whose gap is 4.76 eV with the supercell's settings. Unless it is said below, a deep level stays put while those edges move, so its depth changes by that edge's shift.", "With r²SCAN+rVV10, VASP also relaxed the states that are stable or nearly so in a larger supercell, of 200 atoms whose images lie 12.5 Å apart, and corrected them likewise. That changed their energies by −0.11 eV at +1, +0.01 eV at 0 with the hole trapped and +0.05 eV at −1. The results include those changes, while the structures and the relaxation that follows a capture are the first cell's. Any other charge takes the change of the nearest one that was repeated without a trapped carrier. Counting from the valence-band top, the first cell alone gave (+1/0) unsettled at 0.96 eV; (0/−1) at 2.68 eV.", "At the level (0/−1) the hole is localised on and around one N (one with 2 B and 1 Ba neighbours). Its energy is taken from the orbital that it empties, in the distorted cell with that orbital filled, since r²SCAN would spread it out, and moves with the valence-band top from r²SCAN to HSE06.", "At a charge of −1, it has 4 N at 2.39 to 2.79 Å and 3 B at 2.84 to 2.88 Å, where B had 3 N at 1.44 Å and 2 B at 2.50 Å, and lies 1.2 Å off the site, and one N atom has moved 1.3 Å off its site. At a charge of +1, with two unpaired electrons and 80% of the atoms' spin on three N, it has 4 N at 2.55 to 2.65 Å and 6 B at 2.85 to 3.10 Å, where B had 3 N at 1.44 Å and 3 B at 2.50 Å, and lies 1.4 Å off the site, and 3 N atoms have moved 0.7 to 0.8 Å off their sites. At a charge of 0 the defect has the localised hole. 37% of its orbital is on one N, with 36% on another N nearby. The first N's 2 bonds to B, of 1.39 Å, lengthen by 0.03 Å, and its bond to Ba, of 2.39 Å, lengthens by 0.17 Å.", "At a charge of 0 the defect can capture an electron from the conduction-band bottom, which frees 2.80 eV. The atoms then move, by 4.0 amu^½ Å in mass-weighted distance, and give 0.68 eV to phonons, so the emission peaks at 2.12 eV. Of that relaxation, 0.15 eV is the correction for the cell's size, mostly for the ions' polarisation beyond it. The motion and its forces are only those within the cell. By the forces that set off that motion, the phonons' mean energy is 105 meV. That makes the band 0.63 eV wide at half its height in the cold, and 0.64 eV at 300 K. The two states' parabolas cross 1.7 eV up, which is the classical barrier to capture without light. Any error in HSE06's gap passes into these energies. Stiff modes rule the phonons' mean energy, and far softer ones the atoms' motion, so that Huang–Rhys factor can't be trusted. In our tests of an earlier version of this method in GaN, emission peaks were 0.15 to 0.9 eV too low, or 4 to 26% of its gap.", "At a charge of +1 the second hole comes out 1.63 eV less deep than the first, but from plain r²SCAN, which tends to spread such carriers. So that charge may well lie lower, and its energy and levels aren't settled.", "These numbers aren't settled, and are only for information. With the Fermi level at the valence-band top, the formation energy came out at 4.84 eV at a charge of +1. Counted from the valence-band top, the runs put the level (+1/0) at 1.09 eV.", "N₂ is taken as no richer than at 1000 K and 1 bar, and all else is at 0 K.", "The supercell's shape and volume were held, and the strain around this Ba reaches its images, so the formation energies may be too high or too low.", "HSE06 often makes so wide a gap too narrow, by a few tenths of an eV or, in the widest, by over 2 eV, so levels may lie further from one edge or both than is given, and one just inside the true gap may be missed. The edges' error also passes into the formation energies of charged states, and of those with a shallow or localised carrier.", "The chemical potentials rest on energies at 0 K in r²SCAN+rVV10, by our DFT code, of the elements, the host and any competing phases, each relaxed within its symmetry and searched for lower magnetic states in small cells. Those phases were picked from lists of known and predicted crystals by earlier calculations and learned potentials' estimates, so one may have been missed. Unmeasured cells that seem to be only the host with a little of the guest weren't counted."], "on HSE06": ["Our DFT code then relaxed the perfect cell and seven of the defect's structures in HSE06, on the same lattice but without dispersion forces. The perfect cell's atoms hardly moved. The valence-band top is the perfect cell's highest level, moved by HSE06's step from its k-point to the true top, and the gap of 5.5 eV is HSE06's by our DFT code.", "The study in r²SCAN has these doubts. At a charge of +1 the second hole comes out 1.63 eV less deep than the first, but from plain r²SCAN, which tends to spread such carriers. So that charge may well lie lower, and its energy and levels aren't settled. The hybrid started only from its structures, so a level beside a charge of +1 isn't settled here either.", "At each structure's end our DFT code searched for a lower electronic state, with the net spin free. The atoms were held in that search, so it can miss a state that is lower only once they have moved. At a charge of +2 the state that counts is that search's, with one unpaired electron, and lies 0.05 eV below the state with three unpaired electrons from which the search began, which is part of its gain on relaxing.", "With r²SCAN+rVV10, VASP also relaxed the states that are stable or nearly so in a larger supercell, of 200 atoms whose images lie 12.5 Å apart, and corrected them likewise. That changed their energies by −0.11 eV at +1, +0.01 eV at 0 and +0.05 eV at −1. HSE06 wasn't run in that cell, and its energies at those charges are given the same changes. Any other charge takes the change of the nearest one that was repeated without a trapped carrier. Where its own hole is spread and not trapped, that state takes the change of the one without it.", "As the Fermi level rises through the gap, the defect's charge seems to go from +1 to 0, then −1. (+1/0) isn't settled, and came out 1.30 eV above the valence-band top and 4.21 eV below the conduction-band bottom. (0/−1) lies 2.10 eV above the valence-band top and 3.42 eV below the conduction-band bottom.", "Counting from the valence-band top, the study from r²SCAN+rVV10's energies, in the same gap, has (+1/0) unsettled at 1.09 eV; (0/−1) at 2.71 eV. That study's energy at a charge of 0 isn't plain r²SCAN's, whose self-interaction tends to spread a carrier. The trapped hole's energy is taken from its orbital, as calculated in the same structure without that carrier. Not all of that study's levels are settled.", "At a charge of −1, it has 4 N at 2.38 to 2.74 Å and 3 B at 2.82 Å, where B had 3 N at 1.44 Å and 2 B at 2.50 Å, and lies 1.2 Å off the site, and one N atom has moved 1.2 Å off its site. At a charge of 0, with one unpaired electron and 76% of the atoms' spin on two N, it has 8 N at 2.52 to 3.07 Å and 6 B at 2.72 to 3.06 Å, where B had 5 N at 1.44 to 2.89 Å and 4 B at 2.50 Å, and lies 1.4 Å off the site, and one N atom has moved 1.3 Å off its site. At a charge of +1, with two unpaired electrons and 76% of the atoms' spin on three N, it has 4 N at 2.53 to 2.62 Å and 6 B at 2.82 to 3.08 Å, where B had 3 N at 1.44 Å and 3 B at 2.50 Å, and lies 1.4 Å off the site, and 3 N atoms have moved 0.6 to 0.7 Å off their sites.", "The defect's own relaxation in HSE06 gained 0.27 eV at +2, 0.04 eV at +1, 0.04 eV at 0, 0.05 eV at −1 and 0.05 eV at −2. With self-interaction taken out, the study in r²SCAN traps a hole 2.71 eV from the valence-band top, at a charge of 0. Methods can differ by half an eV or more on such a carrier, even on one structure.", "At a charge of 0 the defect can capture an electron from the conduction-band bottom, which frees 3.42 eV. The atoms then move, by 3.6 amu^½ Å in mass-weighted distance, and give 0.63 eV to phonons, so the emission peaks at 2.79 eV. Of that relaxation, 0.15 eV is the correction for the cell's size, mostly for the ions' polarisation beyond it. The motion and its forces are only those within the cell. By the forces that set off that motion, the phonons' mean energy is 111 meV. That makes the band 0.62 eV wide at half its height in the cold, and 0.63 eV at 300 K. The two states' parabolas cross 3.1 eV up, which is the classical barrier to capture without light. Any error in HSE06's gap passes into these energies. Stiff modes rule the phonons' mean energy, and far softer ones the atoms' motion, so that Huang–Rhys factor can't be trusted. This hybrid's light, as it's calculated here, wasn't checked against measurement.", "These further numbers aren't settled. A state at a charge of +3 isn't counted, since a carrier is held only weakly or loosely, and a distortion that wasn't calculated might trap it. If it is counted, then by HSE06's own states, at +3, +2, +1, 0, −1 and −2, the uncounted state at a charge of +3 misses being stable by 3.22 eV. The energy of so spread a hole depends on the cell. At its one k-point, the perfect crystal's highest filled level lies 0.04 eV below the valence-band top, and the hole gains up to 0.15 eV by exchange with itself.", "HSE06 often makes so wide a gap too narrow, by a few tenths of an eV or, in the widest, by over 2 eV, so levels may lie further from one edge or both than is given, and one just inside the true gap may be missed.", "The search can miss holes that are trapped on separate anions, and the hybrid was given a further start for them only where its notes say so, on one choice of atoms. So a state with several holes may lie lower than any here, by some tenths of an eV or more, which would move or add levels on the valence band's side."], "on DD-RSH-CAM": ["Our DFT code then relaxed the perfect cell and seven of the defect's structures in DD-RSH-CAM, on the same lattice but without dispersion forces. The perfect cell's atoms hardly moved. The valence-band top is the perfect cell's highest level, moved by DD-RSH-CAM's step from its k-point to the true top, and the gap of 6.7 eV is DD-RSH-CAM's by our DFT code. DD-RSH-CAM's share of exact exchange falls from 100% at short range to 26% at long range, which is the inverse of the crystal's electronic permittivity, and is half way between at 0.3 Å.", "The study in r²SCAN has these doubts. At a charge of +1 the second hole comes out 1.63 eV less deep than the first, but from plain r²SCAN, which tends to spread such carriers. So that charge may well lie lower, and its energy and levels aren't settled. The hybrid started only from its structures, so a level beside a charge of +1 isn't settled here either.", "At each structure's end our DFT code searched for a lower electronic state, with the net spin free. The atoms were held in that search, so it can miss a state that is lower only once they have moved. At a charge of +3 the state that counts is that search's, with two unpaired electrons, and lies 2.11 eV below the state with no net spin from which the search began, which is part of its gain on relaxing. At a charge of +2 the state that counts is that search's, with one unpaired electron, and lies 0.05 eV below the state with three unpaired electrons from which the search began, which is part of its gain on relaxing.", "With r²SCAN+rVV10, VASP also relaxed the states that are stable or nearly so in a larger supercell, of 200 atoms whose images lie 12.5 Å apart, and corrected them likewise. That changed their energies by −0.11 eV at +1, +0.01 eV at 0 and +0.05 eV at −1. DD-RSH-CAM wasn't run in that cell, and its energies at those charges are given the same changes. Any other charge takes the change of the nearest one that was repeated without a trapped carrier. Where its own hole is spread and not trapped, that state takes the change of the one without it.", "As the Fermi level rises through the gap, the defect's charge seems to go from +2 to +1, then 0, then −1. (+2/+1) isn't settled, and came out 0.35 eV above the valence-band top and 6.38 eV below the conduction-band bottom. (+1/0) isn't settled, and came out 2.07 eV above the valence-band top and 4.66 eV below the conduction-band bottom. (0/−1) lies 2.76 eV above the valence-band top and 3.97 eV below the conduction-band bottom.", "Counting from the valence-band top, the study from r²SCAN+rVV10's energies, in HSE06's gap of 5.5 eV, has (+1/0) unsettled at 1.09 eV; (0/−1) at 2.71 eV. That puts (0/−1) 2.80 eV below HSE06's conduction-band bottom. That study's energy at a charge of 0 isn't plain r²SCAN's, whose self-interaction tends to spread a carrier. The trapped hole's energy is taken from its orbital, as calculated in the same structure without that carrier. Not all of that study's levels are settled.", "At a charge of −1, it has 4 N at 2.37 to 2.72 Å and 3 B at 2.83 Å, where B had 3 N at 1.44 Å and 2 B at 2.50 Å, and lies 1.2 Å off the site, and one N atom has moved 1.2 Å off its site. At a charge of 0, with one unpaired electron and 69% of the atoms' spin on one N, it has 4 N at 2.43 to 2.67 Å and 3 B at 2.72 to 2.83 Å, where B had 3 N at 1.44 Å and 2 B at 2.50 Å, and lies 1.3 Å off the site, and one N atom has moved 1.2 Å off its site. At a charge of +1, with two unpaired electrons and 69% of the atoms' spin on two N, it has 4 N at 2.43 to 2.59 Å and 3 B at 2.81 to 2.89 Å, where B had 3 N at 1.44 Å, and lies 1.4 Å off the site. At a charge of +2, with one unpaired electron and 78% of the atoms' spin on three N, it has 4 N at 2.54 to 2.61 Å and 5 B at 2.79 to 3.08 Å, where B had 3 N at 1.44 Å and 2 B at 2.50 Å, and lies 1.4 Å off the site.", "The defect's own relaxation in DD-RSH-CAM gained 2.67 eV at +3, 0.52 eV at +2, 0.14 eV at +1, 0.21 eV at 0, 0.11 eV at −1 and 0.12 eV at −2. With self-interaction taken out, the study in r²SCAN traps a hole 2.71 eV from the valence-band top, at a charge of 0. Methods can differ by half an eV or more on such a carrier, even on one structure.", "At a charge of 0 the defect can capture an electron from the conduction-band bottom, which frees 3.97 eV. The atoms then move, by 3.0 amu^½ Å in mass-weighted distance, and give 0.83 eV to phonons, so the emission peaks at 3.14 eV. Of that relaxation, 0.14 eV is the correction for the cell's size, mostly for the ions' polarisation beyond it. The motion and its forces are only those within the cell. By the forces that set off that motion, the phonons' mean energy is 122 meV. That makes the band 0.75 eV wide at half its height in the cold, and 0.76 eV at 300 K. The two states' parabolas cross 3.0 eV up, which is the classical barrier to capture without light. Any error in DD-RSH-CAM's gap passes into these energies. Stiff modes rule the phonons' mean energy, and far softer ones the atoms' motion, so that Huang–Rhys factor can't be trusted. This hybrid's light, as it's calculated here, wasn't checked against measurement.", "The search can miss holes that are trapped on separate anions, and the hybrid was given a further start for them only where its notes say so, on one choice of atoms. So a state with several holes may lie lower than any here, by some tenths of an eV or more, which would move or add levels on the valence band's side."]}, "run_times": ["HSE06 single point, with a search for lower states, in our DFT code, 2 runs (96 atoms): 62 to 127 s each on 8 vCPUs (AMD EPYC).", "HSE06 relaxation, with a search for lower states, in our DFT code, 8 runs (96 atoms): 59 to 1,629 s each on 8 vCPUs (AMD EPYC).", "HSE06 band edges of the host in our DFT code (4 atoms): 4 s on 16 vCPUs (AMD EPYC).", "DD-RSH-CAM single point, with a search for lower states, in our DFT code, 2 runs (96 atoms): 110 to 214 s each on 8 vCPUs (AMD EPYC).", "DD-RSH-CAM relaxation, with a search for lower states, in our DFT code, 9 runs (96 atoms): 92 to 3,244 s each on 8 vCPUs (AMD EPYC).", "DD-RSH-CAM band edges of the host in our DFT code (4 atoms): 5 s on 16 vCPUs (AMD EPYC).", "HSE06 single point of a reference in our DFT code, 2 runs (1 to 12 atoms): 19 to 30 s each on 8 vCPUs (AMD EPYC).", "r²SCAN+rVV10 single point, with a search for lower states, in our DFT code, 4 runs (96 atoms): 34 to 97 s each on 8 vCPUs (AMD EPYC, Intel Xeon).", "r²SCAN+rVV10 single point of a reference in our DFT code, 2 runs (1 to 12 atoms): 4 to 7 s each on 8 vCPUs (AMD EPYC)."]}